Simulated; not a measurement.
{"formula": "K3GdF6", "space_group": "P2_1/c", "property": "the electronic and static permittivities, Born charges and optical vibrations at Γ", "method": {"name": "the dielectric response, starting from the crystal as relaxed in HSEsol", "program": "our DFT code", "as_run": ["Our DFT code calculated the response to a field and the vibrations at Γ by perturbation theory in HSEsol, for the relaxed crystal, in its magnetic order. The force constants come from a coarser k-mesh than usual, on which soft polar vibrations come out too soft."], "in_general": "Perturbation theory gives the electronic permittivity and, except in most magnets, the Born charges. Where it can't take the ground state's functional, another stands in. Harmonic vibrations give the ions' part. Against measurements, r²SCAN's electronic permittivity was typically 5% off (HSE06's 2%), at worst 31% high or 66% low, and the top frequency 3%. Across 120 crystals, r²SCAN's static permittivity was typically 4% off below 20, and 21% above. Our DFT code gives the electrons' response and force constants. A repeat uses VASP. Our own scripts take slopes where runs give only forces or Berry phases, impose symmetry and sum rules, find the modes, and apply Gonze and Lee's formulas."}, "caution": "Some of these results are doubtful; see the notes after them.", "values": {"electronic_permittivity": null, "static_permittivity": null, "refractive_index": null, "birefringence": null, "lowest_optical_vibration_at_Γ_in_cm⁻¹": null, "highest_vibration_at_Γ_without_the_longitudinal_shift_in_cm⁻¹": null, "highest_vibration_at_Γ_with_the_longitudinal_shift_in_cm⁻¹": null}, "structure": {"cell": {"a": 6.305, "b": 6.558, "c": 10.86, "beta": 124.08}, "sites": [["K", "2a", 0, 0, 0], ["K", "4e", 0.2209, 0.0542, 0.7417], ["Gd", "2d", 0.5, 0, 0.5], ["F", "4e", 0.1653, 0.1801, 0.4475], ["F", "4e", 0.2455, 0.7304, 0.4198], ["F", "4e", 0.3991, 0.0679, 0.2741]], "relaxed_in": "HSEsol", "starting_structure": "a calculated one from the Materials Project"}, "notes_on_the_results": {"notes": ["Our DFT code calculated the response to a field and the vibrations at Γ by perturbation theory in HSEsol, for the relaxed crystal, in its magnetic order. The force constants come from a coarser k-mesh than usual, on which soft polar vibrations come out too soft.", "This tool's values are printed only as calculated, and are too unsure to count as results. It has a soft vibration that may be polar, which may need a finer k-mesh than is used for a cell of this size.", "Electronic permittivity ε∞, with the ions held: 1.94 along b, and from 1.92 to 1.95 in the plane of a and c, with a mean of 1.94. Well below the gap and above the vibrations, the mean gives a refractive index of 1.391, and the birefringence is 0.009.", "Born charges in e, as means over directions: K1 +1.20, K2 +1.16, Gd +3.44, F1 −1.16 (principal values −1.69, −0.91 and −0.88), F2 −1.16 (principal values −1.72, −0.90 and −0.85), F3 −1.15 (principal values −1.66, −0.98 and −0.83).", "The static permittivity is too unsure to count as a result. A polar vibration, at 17 cm⁻¹, is too near zero to tell whether the crystal would distort, since for such a vibration a real frequency under 40 cm⁻¹ can't be told from an imaginary one. As calculated, the static permittivity would be 10.3 along b, and from 6.89 to 80.2 in the plane of a and c, with a mean of 32.4. The polar vibrations' mean frequency, weighted by what each adds and taken over inverse squares, is only roughly 19 cm⁻¹.", "Optical vibrations at Γ, without the longitudinal shift, run from 17 to 466 cm⁻¹, and number 57. The lowest one's kinetic energy is 61% F, 23% K and 16% Gd, and the highest one's 100% F. With the field that a long polar wave brings, the polar vibrations reach 444 cm⁻¹ at most, so the highest frequency is still the 466 of one that isn't polar."], "on_the_method": {"caveats": ["This tool's values are printed only as calculated, and are too unsure to count as results. It has a soft vibration that may be polar, which may need a finer k-mesh than is used for a cell of this size.", "The static permittivity is too unsure to count as a result. A polar vibration, at 17 cm⁻¹, is too near zero to tell whether the crystal would distort, since for such a vibration a real frequency under 40 cm⁻¹ can't be told from an imaginary one."]}}, "run_times": {"this_calculation": ["Our DFT code, HSEsol DFPT Γ-point phonons with their ground state (20 atoms, 12 k-points, spin-polarised): 45 min on 32 vCPUs (Intel Xeon).", "Our DFT code, HSEsol single point (20 atoms, 8 k-points, spin-polarised): 2.2 min on 16 vCPUs (Intel Xeon).", "Our DFT code, HSEsol DFPT permittivity and Born charges with their ground state (20 atoms, 8 k-points, spin-polarised): 4.5 min on 32 vCPUs (AMD EPYC).", "Together these used 27 vCPU-hours."]}}